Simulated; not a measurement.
{"formula": "TlUVO6", "space_group": "C2", "property": "orbital make-up of the electronic states", "method": {"name": "r²SCAN, with Löwdin's projections of the states", "program": "our DFT code", "known_error": "In our tests on 61 crystals, our DFT code and VASP agreed within 0.05 eV on a centre and 1 point on a share nine times in ten, but another choice of orbitals often changes a share by 10 to 60% of itself, and typically moves a centre by 0.1 eV, or by 0.3 for an early metal's d and 0.7 for a metal's p."}, "notes": ["Our DFT code projects the states on free atoms' orbitals, made orthogonal by Löwdin's method, and our own script averages over energy, so counts and shares are approximate.", "A shell's centre is the mean energy of the middle 80% of its filled states, over all its element's atoms, and its marks are the means around their 10% and 90% points. Its count includes its share of the bonds, so a formally empty shell has one too.", "What a shell has below the lowest energy that is counted, as in the 2s bands of N, O and F, is left out, so its count can be short.", "Energies are from the valence-band top, and states are counted down to −12 eV, or −17 for Tl 6s. A shell may have gaps between its marks, so its centre is a mean and needn't be a level. Weight in a distant band can pull a mark far out, and the centre too.", "In reality the 5f states of U are much changed by spin–orbit coupling and by correlation, which are left out, so their figures are only a rough guide.", "The shares of the highest filled and the lowest empty state are means over any states that are degenerate with them. Those within 0.3 eV can differ, since a flatter band nearby can outweigh that state.", "The rest of the states lies in shells that aren't named, such as most elements' outer s, or in no orbital, as between the atoms. Most metals' empty p shells aren't projected on, so their neighbours' counts and shares take in part of that weight.", "The d shell of U is wide enough to take in part of the neighbours' states, so its weight in the filled states can be too high.", "These states are calculated without spin–orbit coupling, which would split Tl 6p.", "The remaining notes are on the crystal's structure and ground state.", "Where empty 5f levels set the gap, that in r²SCAN can be far narrower than a hybrid functional's, and we haven't tested it against measurement.", "With spin–orbit coupling a gap in r²SCAN is usually too narrow, so it needn't be nearer the real one than the gap without."], "values": {"filled_shells": {"Tl 6s": {"electrons_per_atom": 1.9, "centre_eV": -2.2, "lower_mark_eV": -4.5, "upper_mark_eV": -0.2}, "Tl 6p": {"electrons_per_atom": 0.4, "centre_eV": -2.81, "lower_mark_eV": -5.1, "upper_mark_eV": -1.1}, "U 6d": {"electrons_per_atom": 1.7, "centre_eV": -3.35, "lower_mark_eV": -4.3, "upper_mark_eV": -1.9}, "U 5f": {"electrons_per_atom": 2.6, "centre_eV": -1.83, "lower_mark_eV": -3.3, "upper_mark_eV": -0.4}, "V 3d": {"electrons_per_atom": 2.9, "centre_eV": -3.37, "lower_mark_eV": -4.3, "upper_mark_eV": -2.0}, "O 2p": {"electrons_per_atom": 4.6, "centre_eV": -2.41, "lower_mark_eV": -4.0, "upper_mark_eV": -0.8}}, "shares_within_0.3_eV_of_the_valence_band_top_percent": {"O 2p": 55, "Tl 6s": 22, "U 5f": 14, "V 3d": 1, "U 6d": 1, "the rest": 6}, "shares_within_0.3_eV_of_the_conduction_band_bottom_percent": {"U 5f": 88, "V 3d": 7, "O 2p": 3, "the rest": 1}, "shares_of_the_highest_filled_state_percent": {"O 2p": 55, "Tl 6s": 23, "U 5f": 15, "U 6d": 1, "the rest": 6}, "shares_of_the_lowest_empty_state_percent": {"U 5f": 97, "O 2p": 2, "V 3d": 1}}, "structure": {"cell": {"a": 5.04, "b": 11.188, "c": 5.937, "beta": 96.13}, "sites": [["Tl", "2a", 0, 0, 0], ["U", "2b", 0, 0.7035, 0.5], ["V", "2b", 0, 0.4242, 0.5], ["O", "4c", 0.1389, 0.5263, 0.3355], ["O", "4c", 0.255, 0.7052, 0.737], ["O", "4c", 0.2453, 0.8448, 0.3489]], "relaxed_in": "r²SCAN", "starting_structure": "a calculated one from the Alexandria database"}, "ground_state": {"method": "r²SCAN", "program": "our DFT code", "energy_above_hull_meV_per_atom": 23, "magnetic_order": "none"}, "run_times": {"this_property": ["Our DFT code, r²SCAN single point with density of states (9 atoms, 180 k-points, 1,440-point k-mesh for the density of states): 49 s on 16 vCPUs (Intel Xeon)."]}}